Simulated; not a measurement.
{"formula": "MnRhO4", "space_group": "P2_1/c", "property": "electric field gradients and quadrupole couplings", "method": {"name": "r²SCAN+U (U = 1.7 eV on Mn)", "program": "dft", "known_error": "In our tests on 74 crystals, none a known magnet or with a U, 83 quadrupole couplings lay typically 10% from the measured ones, but small ones can be far off, and in four salts with nearly degenerate d orbitals Fe's Mössbauer splittings were mostly 1.6 to 3 times too large."}, "notes": ["The gradients are for atoms at rest. Vzz is the tensor's principal value of largest size. A coupling is the size of eQVzz/h, for the isotope's tabulated quadrupole moment Q (Stone, IAEA, INDC(NDS)-0833, 2021). A site's number counts its element's sites in the structure's order.", "The gradients are those of the magnetic state, whose order, uneven filling of the orbitals or slight distortion can give a site a gradient or an asymmetry that the structure's symmetry forbids. Where it makes a site's atoms differ, the largest is given. An NQR line leaves out the hyperfine field of that order, which would split it.", "The remaining notes are on the crystal's structure and ground state.", "r²SCAN+U can choose the wrong magnetic order, or give one to a crystal that really has none."], "caution": "Some of these results are doubtful; see the notes after them.", "structure": {"cell": {"a": 5.375, "b": 4.422, "c": 5.382, "beta": 112.69}, "sites": [["Mn", "2a", 0, 0, 0], ["Rh", "2d", 0.5, 0, 0.5], ["O", "4e", 0.1494, 0.2137, 0.3294], ["O", "4e", 0.3357, 0.6968, 0.6447]], "relaxed_in": "r²SCAN+U (U = 1.7 eV on Mn)", "starting_structure": "a calculated one from the Alexandria database"}, "values": {"sites": {"Mn": {"Vzz_1e21_V_per_m2": 1.94, "asymmetry": 0.45, "Vzz_axis": "at 47° to its shortest bond (to O)", "isotope": "55Mn", "quadrupole_coupling_size_MHz": 15.5, "highest_NQR_line_MHz": 4.48}, "Rh": {"Vzz_1e21_V_per_m2": -8.1, "asymmetry": 0.43}, "O1": {"Vzz_1e21_V_per_m2": -11.5, "asymmetry": 0.26, "isotope": "17O", "quadrupole_coupling_size_MHz": 7.12, "highest_NQR_line_MHz": 2.11}, "O2": {"Vzz_1e21_V_per_m2": -9.09, "asymmetry": 0.44, "isotope": "17O", "quadrupole_coupling_size_MHz": 5.62, "highest_NQR_line_MHz": 1.63}}}, "ground_state": {"method": "r²SCAN+U", "program": "dft", "energy_above_hull_meV_per_atom": 21, "magnetic_order": "ferrimagnetic", "kind_of_order_is_decided_in_this_method": false}, "notes_on_the_results": {"notes": ["By Löwdin's projections, Mn's d orbitals hold 4.95 electrons, and dxy + dx²−y² − (dxz + dyz)/2 − dz² is +0.04, with z along the axis of Vzz. These counts move charge from anions to cations, so they compare only between sites with like neighbours, and to about 0.03 electron. A positive imbalance makes Vzz more positive, but uneven p orbitals, which aren't counted, often outweigh it.", "At Rh, O1 and O2, a coarser mesh of k-points may change the gradient by up to a quarter, or by 0.04 × 10²¹ V/m² where it is small.", "The remaining notes are on the crystal's structure and ground state.", "The magnetic order is undecided, since the lowest states are too close to rank with confidence.", "The electrons with a U may settle in several states, and this is the lowest that a search found in this cell.", "The crystal comes out as a metal with its U, which suits insulators: a U favours moments, and an order of charges or orbitals that would open a gap can be missed.", "The ground state leaves out spin–orbit coupling, which is strong on Rh, and can change or remove the moments, and with them the order and any gap."]}, "run_times": {"this_property": ["r²SCAN+U single point with electric field gradients, 2 runs (12 atoms, spin-polarised): 50 s (756 k-points) and 1.9 min (1,680 k-points) on 16 vCPUs (AMD EPYC).", "r²SCAN+U single point (12 atoms, 720 k-points, spin-polarised): 59 s on 16 vCPUs (AMD EPYC).", "Together these used 59 vCPU-minutes."]}}